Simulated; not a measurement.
{"formula": "C14H20O4", "space_group": "P-1", "property": "refractive index and optical absorption", "method": {"name": "r²SCAN+rVV10 by independent particles, moved to HSE06's gap, without excitons, local fields, phonons or spin–orbit coupling", "program": "dft", "known_error": "In our tests on three crystals of molecules or rare-gas atoms the refractive index was 6 to 9% too high, partly because their relaxed cells are denser than the measured ones."}, "notes": ["The onsets rest on HSE06's gap, which is too narrow in such crystals, and leave out excitons, which lower a real edge and so take back much of that error, or reverse it. In our two tests, that gap lay 0.3 and 0.4 eV above the measured edge of absorption.", "The remaining notes are on the crystal's structure and ground state.", "In a crystal of molecules, the gap in r²SCAN+rVV10 was typically 35 to 45% narrower than by G₀W₀ in our tests."], "caution": "Some of these results are doubtful; see the notes after them.", "structure": {"cell": {"a": 6.252, "b": 6.316, "c": 16.377, "alpha": 92.85, "beta": 96.32, "gamma": 118.29}, "sites": [["C", "2i", 0.005, 0.0577, 0.3699], ["C", "2i", 0.033, 0.9515, 0.7246], ["C", "2i", 0.0959, 0.2962, 0.1135], ["C", "2i", 0.1018, 0.8854, 0.3955], ["C", "2i", 0.1641, 0.1035, 0.1462], ["C", "2i", 0.1904, 0.3164, 0.4076], ["C", "2i", 0.2119, 0.1239, 0.2425], ["C", "2i", 0.3071, 0.9496, 0.2697], ["C", "2i", 0.3385, 0.4981, 0.096], ["C", "2i", 0.3462, 0.9609, 0.3641], ["C", "2i", 0.3996, 0.3817, 0.282], ["C", "2i", 0.4012, 0.1701, 0.1097], ["C", "2i", 0.4358, 0.3914, 0.3766], ["C", "2i", 0.4676, 0.7808, 0.5978], ["H", "2i", 0.0052, 0.1696, 0.9397], ["H", "2i", 0.032, 0.3006, 0.6305], ["H", "2i", 0.0194, 0.3627, 0.1588], ["H", "2i", 0.1058, 0.8302, 0.7421], ["H", "2i", 0.1212, 0.4408, 0.3906], ["H", "2i", 0.1261, 0.8893, 0.463], ["H", "2i", 0.168, 0.1337, 0.7532], ["H", "2i", 0.1713, 0.9972, 0.6083], ["H", "2i", 0.1728, 0.766, 0.2418], ["H", "2i", 0.238, 0.8711, 0.9466], ["H", "2i", 0.2164, 0.3278, 0.4752], ["H", "2i", 0.3161, 0.5718, 0.0392], ["H", "2i", 0.2903, 0.7257, 0.6188], ["H", "2i", 0.3366, 0.5105, 0.2649], ["H", "2i", 0.4356, 0.6449, 0.146], ["H", "2i", 0.4159, 0.837, 0.3815], ["H", "2i", 0.4368, 0.7719, 0.5301], ["H", "2i", 0.4236, 0.5609, 0.7402], ["H", "2i", 0.4313, 0.423, 0.5969], ["H", "2i", 0.4792, 0.9952, 0.2464], ["O", "2i", 0.0139, 0.1356, 0.8815], ["O", "2i", 0.0715, 0.7974, 0.961], ["O", "2i", 0.4935, 0.3879, 0.0842], ["O", "2i", 0.5018, 0.9557, 0.8981]], "relaxed_in": "r²SCAN+rVV10", "starting_structure": "a measured one from the Crystallography Open Database"}, "values": {"refractive_index_at_long_wavelengths": 1.64, "electronic_permittivity": 2.71, "refractive_index_at_589_nm": 1.66, "refractive_index_at_589_nm_by_polarisation": {"at 46° from c": 1.63, "at 44° from c": 1.66, "at 14° from b": 1.68}, "birefringence_at_long_wavelengths": 0.045, "birefringence_at_589_nm": 0.048, "abbe_number": 68, "onset_of_direct_absorption_at_1_per_μm_eV": 6.03, "onset_above_band_gap_eV": 0.1, "onset_of_direct_absorption_at_10_per_μm_eV": 6.9, "direct_absorption_at_589_nm_per_μm": 0, "efficiency_of_an_ideal_solar_cell_0.5_μm_thick_by_direct_absorption_percent": 0.0}, "ground_state": {"method": "r²SCAN+rVV10", "program": "dft", "energy_above_hull_meV_per_atom": 126, "magnetic_order": "none"}, "notes_on_the_results": {"notes": ["Every transition is moved up by 1.31 eV, which makes the least direct gap 5.93 eV, as in HSE06. That is also its band gap.", "The transition across r²SCAN+rVV10's least direct gap, at Γ, is weak: its Kane energy 2|p|²/m is 0.05 eV, as a mean over polarisations. The first transition at that point whose mean Kane energy is 1 eV or more lies 1.72 eV higher.", "Some polarisation reaches 1 per μm at 5.94 eV, but from 6.52 to 6.70 eV none does, and only at 6.94 eV do they all. The first polarisation lies at 24° from a and the last at 54° from a, 49° apart. In between, the strongest absorption falls back to 0.01 per μm, at 6.58 eV.", "Up to 13 eV, the mean ε₂, smoothed by 0.1 eV, has peaks of 0.96 at 7.7 eV and 1.0 at 8.8 eV.", "A weaker band lies below the main absorption, and the onset at 1 per μm may be either's."]}, "run_times": {"this_property": ["HSE06 single point with band energies (76 atoms, 12 k-points, bands at 6 k-points): 28 s on 16 vCPUs (AMD EPYC).", "r²SCAN+rVV10 single point with independent-particle optics (76 atoms, 40 k-points, 20-point k-mesh for the optics, 256 bands, k·p interpolation between the k-points): 42 s on 16 vCPUs (AMD EPYC).", "r²SCAN+rVV10 single point with independent-particle optics (76 atoms, 40 k-points, 1 k-point for the optics, 112 empty bands): 83 s on 16 vCPUs (Intel Xeon).", "Together these used 41 vCPU-minutes."]}}